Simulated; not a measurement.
{"formula": "SrCaZnP2", "space_group": "Cmc2_1", "property": "electronic permittivity and Born charges", "method": {"name": "HSE06 perturbation theory, with the ions held, on the structure from r²SCAN", "program": "dft", "known_error": "In our tests of HSE06 on 19 crystals without moments, the electronic permittivity was typically 2% from the measured one, and at worst 35% too low."}, "notes": ["The indices and the reflectance, at normal incidence, hold well below the gap and above the vibrations, and the polarisability is by Clausius and Mossotti's relation. A single permittivity is a mean over directions, and the single index and the reflectance follow from the mean electronic permittivity. The principal indices are listed lowest first, and the birefringence is their spread.", "Tensors have x along a and y in the plane of a and b, and a Born tensor is that of the atom at its site's listed position, with a row for each direction of the field. An element's sites are numbered in the structure's order.", "The structure's stability wasn't tested in HSE06.", "The remaining notes are on the crystal's structure and ground state.", "The gap in r²SCAN is typically 20 to 30% too narrow, by our tests."], "caution": "Some of these results are doubtful; see the notes after them.", "values": {"electronic_permittivity": 7.9, "refractive_index": 2.81, "principal_refractive_indices": [2.776, 2.821, 2.834], "birefringence": 0.058, "reflectance_below_the_gap": 0.226, "electronic_polarisability_Å3_per_formula_unit": 19.4, "electronic_permittivity_tensor": [[8.03, 0, 0], [0, 7.7, 0], [0, 0, 7.96]], "born_charges_e": [{"site": "Sr", "mean": 2.49, "tensor": [[2.19, 0, 0], [0, 3.25, 0.45], [0, 0.48, 2.02]]}, {"site": "Ca", "mean": 2.01, "tensor": [[2.28, 0, 0], [0, 1.43, 0.19], [0, 0.17, 2.32]]}, {"site": "Zn", "mean": 1.66, "tensor": [[1.92, 0, 0], [0, 1.38, 0.13], [0, -0.2, 1.68]]}, {"site": "P1", "mean": -3.06, "tensor": [[-3.3, 0, 0], [0, -3.17, 0.15], [0, -0.03, -2.72]]}, {"site": "P2", "mean": -3.1, "tensor": [[-3.1, 0, 0], [0, -2.9, -0.42], [0, -0.23, -3.3]]}]}, "structure": {"cell": {"a": 4.147, "b": 16.181, "c": 6.949}, "sites": [["Sr", "4a", 0, 0.203, 0], ["Ca", "4a", 0, 0.028, 0.3146], ["Zn", "4a", 0, 0.4083, 0.1597], ["P", "4a", 0, 0.1625, 0.5717], ["P", "4a", 0, 0.4419, 0.5216]], "relaxed_in": "r²SCAN", "starting_structure": "a calculated one from the Open Quantum Materials Database"}, "ground_state": {"method": "r²SCAN", "program": "dft", "energy_above_hull_meV_per_atom": 0, "magnetic_order": "none"}, "notes_on_the_results": {"notes": ["Where the gap without exact exchange is narrow or closed, as it is here, HSE06's electronic permittivity can be far off."]}, "run_times": {"this_property": ["HSE06 single point (10 atoms, 40 k-points): 12 s on 16 vCPUs (AMD EPYC).", "HSE06 DFPT permittivity and Born charges with their ground state (10 atoms, 40 k-points, further k-points of its own for the field's response): 2.7 min on 32 vCPUs (AMD EPYC).", "Together these used 90 vCPU-minutes."]}}